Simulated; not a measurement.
{"formula": "Y4O", "space_group": "Pm-3m", "property": "orbital make-up of the electronic states", "method": {"name": "r²SCAN, with Löwdin's projections of the states", "program": "our DFT code", "known_error": "In our tests on 61 crystals, our DFT code and VASP agreed within 0.05 eV on a centre and 1 point on a share nine times in ten, but another choice of orbitals often changes a share by 10 to 60% of itself, and typically moves a centre by 0.1 eV, or by 0.3 for an early metal's d and 0.7 for a metal's p."}, "notes": ["Our DFT code projects the states on free atoms' orbitals, made orthogonal by Löwdin's method, and our own script averages over energy, so counts and shares are approximate.", "A shell's centre is the mean energy of the middle 80% of its filled states, over all its element's atoms, and its marks are the means around their 10% and 90% points. Its count includes its share of the bonds, so a formally empty shell has one too.", "What a shell has below the lowest energy that is counted, as in the 2s bands of N, O and F, is left out, so its count can be short.", "Energies are from the Fermi level, and states are counted down to −12 eV. A shell may have gaps between its marks, so its centre is a mean and needn't be a level. Weight in a distant band can pull a mark far out, and the centre too.", "Densities of states are of both spins, and are converged to about 5%, except beside narrow peaks and in dips. Those at the Fermi level are averaged over about 0.1 eV, so beside a steep edge they take in its tail.", "The rest of the states lies in shells that aren't named, such as most elements' outer s, or in no orbital, as between the atoms. Most metals' empty p shells aren't projected on, so their neighbours' counts and shares take in part of that weight.", "The d shell of Y is wide enough to take in part of the neighbours' states, so its weight in the filled states and at the Fermi level can be too high.", "The remaining notes are on the crystal's structure and ground state.", "r²SCAN can give a metal moments that are too large, or that the real one lacks, and can choose the wrong order."], "caution": "The crystal's structure or ground state is in some doubt; see the notes after the results.", "values": {"filled_shells": {"Y 4d": {"electrons_per_atom": 2.0, "centre_eV": -1.11, "lower_mark_eV": -4.2, "upper_mark_eV": -0.2}, "O 2p": {"electrons_per_atom": 4.9, "centre_eV": -5.36, "lower_mark_eV": -5.9, "upper_mark_eV": -4.5}}, "states_at_the_fermi_level_per_eV_per_atom": 0.77, "mean_states_per_eV_per_atom_in_ranges_from_the_fermi_level": {"−1.5 to 0 eV": 0.91, "−0.3 to 0 eV": 0.88, "0 to 0.3 eV": 0.75, "0 to 1.5 eV": 0.88}, "shares_at_the_fermi_level_percent": {"Y 4d": 87, "O 2p": 1, "the rest": 12}, "states_at_the_fermi_level_per_eV_per_atom_of_its_element": {"Y 4d": 0.84, "O 2p": 0.041}}, "structure": {"cell": {"a": 5.001}, "sites": [["Y", "1a", 0, 0, 0], ["Y", "3c", 0, 0.5, 0.5], ["O", "1b", 0.5, 0.5, 0.5]], "relaxed_in": "r²SCAN", "starting_structure": "a calculated one from the Alexandria database"}, "ground_state": {"method": "r²SCAN", "program": "our DFT code", "energy_above_hull_meV_per_atom": 146, "magnetic_order": "antiferromagnetic"}, "notes_on_the_results": {"notes": ["Within 1.5 eV of the Fermi level the density of states, per eV and atom and averaged over about 0.1 eV, is highest (1.22) at −0.80 eV. Within 1.5 eV of the Fermi level it is lowest (0.59) at −1.40 eV.", "The remaining notes are on the crystal's structure and ground state.", "In its magnetic order, a distortion strains the crystal by up to 2.6%, which is averaged out in the structure that is given."]}, "run_times": {"this_property": ["Our DFT code, r²SCAN single point with density of states (10 atoms, 196 k-points, 1,183-point k-mesh for the density of states, spin-polarised): 22 s on 16 vCPUs (AMD EPYC)."]}}